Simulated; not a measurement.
{"formula": "Rb3MgNi2F9", "space_group": "P-3m1", "property": "magnetic ordering temperature, exchange couplings and magnons", "method": {"name": "r²SCAN+U (U = 2.4 eV on Ni) fit to collinear orders' energies, with a classical Monte Carlo", "program": "The DFT code and UppASD 6.0.2", "known_error": "On oxides and fluorides with a U it was mostly too low, and came within a quarter of the measured ordering temperature for 7 of 9 in our first test but only 1 of 11 in a second, where it gave 0.1 to 2 times the measured one, and it was far too high for a ferromagnetic iodide."}, "notes": ["The couplings are from the energies of collinear orders, with the relaxed crystal held. 13 runs were made, in cells of up to 30 atoms. The k-meshes have 24 to 64 points.", "The magnons are from linear spin-wave theory without anisotropy.", "The Curie–Weiss temperature is much rougher than an ordering temperature, and can have the wrong sign where couplings compete.", "A coupling's neighbours are the number of such pairs that an atom of its first site has, on average.", "With the same couplings, quantum spins S would have mean-field and Curie–Weiss temperatures (S + 1)/S times as large as these classical ones.", "With a U the couplings and magnons may still be too strong. Classical spins order too low, which can hide that in the temperature.", "The remaining notes are on the crystal's structure and ground state.", "In our tests on five chlorides and bromides, the gap in r²SCAN with a U was up to 1.5 eV too narrow. We have tested no fluoride, whose gap may be several eV too narrow.", "r²SCAN+U can choose the wrong magnetic order, or give one to a crystal that really has none."], "structure": {"cell": {"a": 5.756, "c": 7.051}, "sites": [["Rb", "1a", 0, 0, 0], ["Rb", "2d", "1/3", "2/3", 0.3307], ["Mg", "1b", 0, 0, 0.5], ["Ni", "2d", "1/3", "2/3", 0.8305], ["F", "3e", 0.5, 0, 0], ["F", "6i", 0.1658, 0.8342, 0.665]], "relaxed_in": "r²SCAN+U (U = 2.4 eV on Ni)", "starting_structure": "a calculated one from the Alexandria database"}, "values": {"neel_temperature_K": 52, "mean_field_temperature_K": 117, "curie_weiss_temperature_K": -123, "model_keeps_the_order": true, "magnon_bandwidth_meV": 30, "fastest_magnon_speed_km_per_s": 11, "slowest_magnon_speed_km_per_s": 3.0, "mean_spins_with_what_they_induce_μB": {"Ni": 2.0}, "chief_couplings": [{"pair": "Ni–Ni", "distance_Å": 4.09, "neighbours": 3, "spins": "opposed", "J_meV": -10.3}, {"pair": "Ni–Ni", "distance_Å": 5.72, "neighbours": 3, "spins": "opposed", "J_meV": -0.09}, {"pair": "Ni–Ni", "distance_Å": 5.76, "neighbours": 6, "spins": "parallel", "J_meV": -0.12}, {"pair": "Ni–Ni", "distance_Å": 7.05, "neighbours": 2, "spins": "parallel", "J_meV": 0.0}, {"pair": "Ni–Ni", "distance_Å": 8.12, "neighbours": 3, "spins": "opposed", "J_meV": 0.0}]}, "ground_state": {"method": "r²SCAN+U", "program": "dft", "energy_above_hull_meV_per_atom": 1, "magnetic_order": "antiferromagnetic"}, "notes_on_the_results": {"notes": ["They are fitted to E = −Σ J e·e over pairs of unit vectors, so a positive J favours parallel spins. There are 6 couplings, out to 8.1 Å, which take in those of longer bonds. Of the couplings, 1 is too small to tell from none, and taken as none. The fit misses the energies by 0.00 meV per spin, where those energies span 31 meV per spin.", "All of one atom's couplings add up to: Ni +30.3 meV. In such a sum each counts as positive where it favours this order. In the model, parallel spins lie 31 meV per spin above this order, with the structure held.", "In the model this order is stable against every small turn, so no spiral, canting or other order lies lower."]}, "run_times": {"this_property": ["r²SCAN+U single point, 6 runs (spin-polarised): from 17 s (15 atoms, 4×4×4 k-mesh) to 52 s (30 atoms, 36 k-points) on 4 vCPUs (Intel Xeon), summing to 3.5 min.", "r²SCAN+U single point, 7 runs (30 atoms, 24 k-points, spin-polarised): 11 to 29 s each on 16 vCPUs (Intel Xeon), summing to 2.0 min.", "UppASD, classical Heisenberg Monte Carlo temperature scan with the model's ground state and spin waves (2 spins and 17 couplings per cell, supercells of some thousands of spins): 17 s on 16 vCPUs (Intel Xeon).", "Together these used 50 vCPU-minutes."]}}